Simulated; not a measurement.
{"formula": "PaNp4S10", "space_group": "I4/m", "property": "a calculation that gave no result", "of": {"calculation": "harmonic phonons", "settings": {"functional": "r2SCAN", "listed": true}}, "method": {"name": "harmonic phonons, for the crystal as relaxed in r²SCAN", "program": "dft"}, "notes": ["The remaining notes are on the crystal's structure and ground state.", "Few compounds of Pa have been made, so a missing competing phase is likelier than usual.", "A partly filled 5f shell has several states in r²SCAN, and a calculation can end in one that is up to 0.1 eV per atom above the lowest, with another gap and another ranking of the magnetic orders.", "The ground state's moments on neptunium are the spins alone, without the orbital moments that spin–orbit coupling brings. The real moments on neptunium, and their order, may be quite different, or they may vanish.", "r²SCAN can give a metal moments that are too large, or that the real one lacks, and can choose the wrong order."], "caution": "The crystal's structure or ground state is in some doubt; see the notes after the results.", "structure": {"cell": {"a": 10.299, "c": 6.509}, "sites": [["Pa", "2a", 0, 0, 0], ["Np", "8h", 0.1995, 0.401, 0], ["S", "4d", 0, 0.5, 0.25], ["S", "16i", 0.1001, 0.1965, 0.2465]], "relaxed_in": "r²SCAN", "starting_structure": "a calculated one from the Alexandria database"}, "ground_state": {"method": "r²SCAN", "program": "dft", "energy_above_hull_meV_per_atom": 10, "magnetic_order": "antiferromagnetic", "kind_of_order_is_decided_in_this_method": false}, "notes_on_the_results": {"notes": ["It was stopped before it finished.", "The remaining notes are on the crystal's structure and ground state.", "The magnetic order is undecided, since the lowest states are too close to rank with confidence.", "In its magnetic order, a distortion strains the crystal by up to 0.5% and shifts atoms by up to 0.04 Å, which is averaged out in the structure that is given.", "The ground state's Fermi level lies about 0.2 eV above a gap of about 0.3 eV, with 2 electrons between them for every 30 atoms. r²SCAN puts the filled 5f levels of protactinium and neptunium too high and the empty ones too low, which can close a gap."]}, "run_times": {"this_calculation": ["r²SCAN single point, with its SCF unconverged, 154 runs (spin-polarised): from 16 min (30 atoms, 64 k-points) to 2.7 h (60 atoms, 32 k-points) on 16 vCPUs (Intel Xeon), summing to 129 h.", "r²SCAN single point, 15 runs (spin-polarised): from 18 min (30 atoms, 64 k-points) to 1.8 h (60 atoms, 32 k-points) on 32 vCPUs, summing to 9.6 h.", "Together these used 2366 vCPU-hours."]}}